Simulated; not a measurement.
{"formula": "CaCu2In2", "space_group": "C2/m", "property": "orbital make-up of the electronic states", "method": {"name": "r²SCAN, with Löwdin's projections of the states", "program": "our DFT code", "known_error": "In our tests on 61 crystals, our DFT code and VASP agreed within 0.05 eV on a centre and 1 point on a share nine times in ten, but another choice of orbitals often changes a share by 10 to 60% of itself, and typically moves a centre by 0.1 eV, or by 0.3 for an early metal's d and 0.7 for a metal's p."}, "notes": ["Our DFT code projects the states on free atoms' orbitals, made orthogonal by Löwdin's method, and our own script averages over energy, so counts and shares are approximate.", "A shell's centre is the mean energy of the middle 80% of its filled states, over all its element's atoms, and its marks are the means around their 10% and 90% points. Its count includes its share of the bonds, so a formally empty shell has one too.", "Energies are from the Fermi level, and states are counted down to −12 eV, or −17 for In 5s and In 5p. A shell may have gaps between its marks, so its centre is a mean and needn't be a level. Weight in a distant band can pull a mark far out, and the centre too.", "Densities of states are of both spins, and are converged to about 5%, except beside narrow peaks and in dips. Those at the Fermi level are averaged over about 0.1 eV, so beside a steep edge they take in its tail.", "The rest of the states lies in shells that aren't named, such as most elements' outer s, or in no orbital, as between the atoms. Most metals' empty p shells aren't projected on, so their neighbours' counts and shares take in part of that weight.", "The empty d shell of Ca is projected on for the shares, and not for the counts.", "The d shell of Ca is wide enough to take in part of the neighbours' states, so its weight at the Fermi level can be too high.", "These states are calculated without spin–orbit coupling, which would split In 5p."], "values": {"filled_shells": {"Cu 3d": {"electrons_per_atom": 9.8, "centre_eV": -3.18, "lower_mark_eV": -3.9, "upper_mark_eV": -2.4}, "In 5s": {"electrons_per_atom": 1.3, "centre_eV": -5.59, "lower_mark_eV": -8.2, "upper_mark_eV": -1.3}, "In 5p": {"electrons_per_atom": 2.6, "centre_eV": -2.64, "lower_mark_eV": -6.3, "upper_mark_eV": -0.3}}, "states_at_the_fermi_level_per_eV_per_atom": 0.46, "mean_states_per_eV_per_atom_in_ranges_from_the_fermi_level": {"−1.5 to 0 eV": 0.43, "−0.3 to 0 eV": 0.5, "0 to 0.3 eV": 0.4, "0 to 1.5 eV": 0.36}, "shares_at_the_fermi_level_percent": {"In 5p": 55, "Ca 3d": 17, "Cu 3d": 8, "In 5s": 6, "the rest": 14}, "states_at_the_fermi_level_per_eV_per_atom_of_its_element": {"Ca 3d": 0.4, "Cu 3d": 0.09, "In 5s": 0.073, "In 5p": 0.63}}, "structure": {"cell": {"a": 10.4, "b": 4.199, "c": 5.029, "beta": 105.75}, "sites": [["Ca", "2a", 0, 0, 0], ["Cu", "4i", 0.2684, 0, 0.8804], ["In", "4i", 0.3497, 0, 0.4256]], "relaxed_in": "r²SCAN", "starting_structure": "a calculated one from the Alexandria database"}, "ground_state": {"method": "r²SCAN", "program": "our DFT code", "energy_above_hull_meV_per_atom": 80, "magnetic_order": "none"}, "notes_on_the_results": {"notes": ["Within 1.5 eV of the Fermi level the density of states, per eV and atom and averaged over about 0.1 eV, is highest (0.50) at −0.10 eV. Within 1.5 eV of the Fermi level it is lowest (0.27) at the upper end of that range."]}, "run_times": {"this_property": ["Our DFT code, r²SCAN single point with density of states, 2 runs (5 atoms, 648 k-points, 4,046-point k-mesh for the density of states): 25 to 28 s each on 16 vCPUs (AMD EPYC).", "Of these, the runs added for the analysis of the shells (methods run: r²SCAN) used 6.7 vCPU-minutes.", "Of these, the runs added for the analysis of the Fermi level (methods run: r²SCAN) used 7.5 vCPU-minutes.", "A calculation may also rest on runs that weren't added for it."]}}